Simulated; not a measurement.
{"formula": "Li2NiP2O7", "space_group": "P2_1", "property": "electric field gradients and quadrupole couplings", "method": {"name": "r²SCAN+U (U = 2.4 eV on Ni)", "program": "our DFT code", "known_error": "In our tests on 74 crystals, none a known magnet or with a U, 83 quadrupole couplings lay typically 10% from the measured ones, but small ones can be far off, and in four salts with nearly degenerate d orbitals Fe's Mössbauer splittings were mostly 1.6 to 3 times too large."}, "notes": ["The gradients are for atoms at rest. Vzz is the tensor's principal value of largest size. A coupling is the size of eQVzz/h, for the isotope's tabulated quadrupole moment Q (Stone, IAEA, INDC(NDS)-0833, 2021). A site's number counts its element's sites in the structure's order.", "The gradient at Ni is less sure than the known error says. In our repeats of gradients over 0.3 × 10²¹ V/m² that passed our other checks, our DFT code's and VASP's sizes differed by over a quarter at 17 of 48 sites of Ni and 12 of 44 of Ir, against 4% of all others.", "The gradients are those of the magnetic state, whose order, uneven filling of the orbitals or slight distortion can give a site a gradient or an asymmetry that the structure's symmetry forbids. Where it makes a site's atoms differ, the largest is given. An NQR line leaves out the hyperfine field of that order, which would split it.", "The remaining notes are on the crystal's structure and ground state.", "In our tests on oxides of divalent Mn or Ni, the gap in r²SCAN with a U was mostly too narrow, by up to 1.8 eV.", "r²SCAN+U can choose the wrong magnetic order, or give one to a crystal that really has none."], "caution": "Some of these results are doubtful; see the notes after them.", "values": {"sites": {"Li1": {"Vzz_1e21_V_per_m2": 0.21, "asymmetry": 0.88, "Vzz_axis": "at 88° to its shortest bond (to O)", "isotope": "7Li", "quadrupole_coupling_size_MHz": 0.205, "highest_NQR_line_MHz": 0.115}, "Li2": {"Vzz_1e21_V_per_m2": 0.197, "asymmetry": 0.08, "Vzz_axis": "at 59° to its shortest bond (to O)", "isotope": "7Li", "quadrupole_coupling_size_MHz": 0.191, "highest_NQR_line_MHz": 0.096}, "Ni": {"Vzz_1e21_V_per_m2": 1.7, "asymmetry": 0.4, "isotope": "61Ni", "quadrupole_coupling_size_MHz": 6.66, "highest_NQR_line_MHz": 3.42}, "P1": {"Vzz_1e21_V_per_m2": 5.99, "asymmetry": 0.04}, "P2": {"Vzz_1e21_V_per_m2": 5.35, "asymmetry": 0.2}, "O1": {"Vzz_1e21_V_per_m2": 8.86, "asymmetry": 0.23, "isotope": "17O", "quadrupole_coupling_size_MHz": 5.48, "highest_NQR_line_MHz": 1.63}, "O2": {"Vzz_1e21_V_per_m2": 13.4, "asymmetry": 0.41, "isotope": "17O", "quadrupole_coupling_size_MHz": 8.26, "highest_NQR_line_MHz": 2.41}, "O3": {"Vzz_1e21_V_per_m2": 9.11, "asymmetry": 0.5, "isotope": "17O", "quadrupole_coupling_size_MHz": 5.64, "highest_NQR_line_MHz": 1.62}, "O4": {"Vzz_1e21_V_per_m2": 8.94, "asymmetry": 0.48, "isotope": "17O", "quadrupole_coupling_size_MHz": 5.54, "highest_NQR_line_MHz": 1.59}, "O5": {"Vzz_1e21_V_per_m2": 9.13, "asymmetry": 0.49, "isotope": "17O", "quadrupole_coupling_size_MHz": 5.65, "highest_NQR_line_MHz": 1.63}, "O6": {"Vzz_1e21_V_per_m2": 9.25, "asymmetry": 0.06, "isotope": "17O", "quadrupole_coupling_size_MHz": 5.73, "highest_NQR_line_MHz": 1.72}, "O7": {"Vzz_1e21_V_per_m2": 8.63, "asymmetry": 0.39, "isotope": "17O", "quadrupole_coupling_size_MHz": 5.34, "highest_NQR_line_MHz": 1.56}}}, "structure": {"cell": {"a": 4.927, "b": 8.147, "c": 7.068, "beta": 109.23}, "sites": [["Li", "2a", 0.1483, 0, 0.4116], ["Li", "2a", 0.3343, 0.3276, 0.8508], ["Ni", "2a", 0.2968, 0.6867, 0.7797], ["P", "2a", 0.1061, 0.9987, 0.9811], ["P", "2a", 0.2891, 0.3902, 0.4141], ["O", "2a", 0.0776, 0.4946, 0.8824], ["O", "2a", 0.1058, 0.5172, 0.2462], ["O", "2a", 0.1187, 0.2331, 0.4016], ["O", "2a", 0.2699, 0.8394, 0.9953], ["O", "2a", 0.2994, 0.1481, 0.0154], ["O", "2a", 0.3213, 0.4794, 0.6099], ["O", "2a", 0.4203, 0.8645, 0.6128]], "relaxed_in": "r²SCAN+U (U = 2.4 eV on Ni)", "starting_structure": "a calculated one from the Materials Project"}, "ground_state": {"method": "r²SCAN+U", "program": "our DFT code", "energy_above_hull_meV_per_atom": 9, "magnetic_order": "antiferromagnetic"}, "notes_on_the_results": {"notes": ["Where the asymmetry is near 1, Vzz's sign and axis say little.", "The remaining notes are on the crystal's structure and ground state.", "Only estimates put some other structures of this formula higher, so one may still be lower. They rest partly on stored DFT results in our DFT code's r²SCAN+U+rVV10, shifted by a fit to the scale of our DFT code's r²SCAN+U, and partly on structures that a learned potential relaxed, and DFT didn't."]}, "run_times": {"this_property": ["Our DFT code, r²SCAN+U single point with electric field gradients (24 atoms, 144 k-points, spin-polarised): 40 s on 16 vCPUs (AMD EPYC)."]}}